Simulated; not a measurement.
{"formula": "Eu2GeB2O8", "space_group": "Pbcn", "property": "Mössbauer parameters", "of": {"nucleus": "151Eu"}, "method": {"name": "r²SCAN", "program": "dft", "known_error": "In our tests its isomer shifts missed 26 measured ones by 1.3 mm/s on average, of a range of 14."}, "notes": ["The parameters are for atoms at rest. Velocities are for the γ ray of 21.54 keV. The coupling is eQVzz, for the ground level's tabulated quadrupole moment Q of +903 mb (Stone, IAEA, INDC(NDS)-0833, 2021).", "The isomer shift is against EuF₃, from the density at the nucleus by a straight line that is fitted to the measured shifts of 26 sites. It spreads the shifts of Eu(II) about half as widely again as they are measured. For Eu(III) it has held only in oxides and a fluoride. Beside Cl and Br, r²SCAN left that ion partly divalent, and its shift 4 mm/s too low. We haven't compared this nucleus's calculated couplings with measured ones.", "Spin–orbit coupling is left out, which can move the gradients at and beside Eu. In our tests it moved some heavy elements' by next to nothing, and Bi's in Bi₂Se₃ by over half.", "The gradients are those of the magnetic state, whose order, uneven filling of the orbitals or slight distortion can give a site a gradient or an asymmetry that the structure's symmetry forbids.", "The line was fitted to shifts from −13.6 to +0.8 mm/s, so one outside that range may be further off.", "The remaining notes are on the crystal's structure and ground state.", "r²SCAN puts Eu's filled 4f levels too high, which narrows the gap of a compound of divalent Eu or closes it, and its volume can be 5% too small. It also binds trivalent Eu too weakly, by about 0.6 eV for each Eu atom beyond its usual error, in our test against measurement.", "Beside the open 4f shell of trivalent Ce, Eu or Yb, the gap in r²SCAN usually opens at the 4f levels, and was 4 to 8 times too narrow in our tests on five oxides.", "r²SCAN can choose the wrong magnetic order, or give one to a crystal that really has none."], "caution": "The crystal's structure or ground state is in some doubt; see the notes after the results.", "values": {"sites": {"Eu": {"isomer_shift_mm_per_s": 1.1, "quadrupole_coupling_mm_per_s": null}}}, "structure": {"cell": {"a": 13.538, "b": 4.449, "c": 9.417}, "sites": [["Eu", "8d", 0.1405, 0.036, 0.0273], ["Ge", "4c", 0, 0.5769, 0.25], ["B", "8d", 0.2007, 0.4681, 0.2954], ["O", "8d", 0.0049, 0.2036, 0.9012], ["O", "8d", 0.1064, 0.3457, 0.2339], ["O", "8d", 0.1938, 0.4624, 0.4481], ["O", "8d", 0.2172, 0.2221, 0.74]], "relaxed_in": "r²SCAN", "starting_structure": "a measured one from the Crystallography Open Database"}, "ground_state": {"method": "r²SCAN", "program": "dft", "energy_above_hull_meV_per_atom": 9, "magnetic_order": "ferromagnetic"}, "notes_on_the_results": {"notes": ["At Eu the calculation gives a quadrupole coupling eQVzz of +17.26 mm/s, from Vzz = +13.7 at 60° to its shortest bond (to O) and η = 0.62, with Vzz in 10²¹ V/m².", "No quadrupole coupling is given as a value, since the f shell isn't half full, and this calculation can't be relied on for which of its orbitals are filled.", "No hyperfine field is given, since in our tests at Eu and Gd its contact part was 3 to 8 times the whole measured field.", "The remaining notes are on the crystal's structure and ground state.", "Its Eu has a moment of about 6 μB, which marks it as trivalent, or nearly so. The real trivalent ion has no moment in its ground state, since its orbital moment, which is left out here, cancels its spin. r²SCAN also puts its one empty majority-spin 4f level at or just above the Fermi level, which closes any real gap or makes it far too narrow."]}, "run_times": {"this_property": ["r²SCAN single point with electric field gradients (52 atoms, 72 k-points, spin-polarised): 2.6 min on 16 vCPUs (AMD EPYC)."]}}